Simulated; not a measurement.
{"formula": "TiFeH", "space_group": "Pmma", "property": "electric field gradients and quadrupole couplings", "method": {"name": "r²SCAN", "program": "dft", "known_error": "In our tests on 74 crystals, none a known magnet or with a U, 83 quadrupole couplings lay typically 10% from the measured ones, but small ones can be far off, and in four salts with nearly degenerate d orbitals Fe's Mössbauer splittings were mostly 1.6 to 3 times too large."}, "notes": ["The gradients are for atoms at rest. Vzz is the tensor's principal value of largest size. A coupling is the size of eQVzz/h, for the isotope's tabulated quadrupole moment Q (Stone, IAEA, INDC(NDS)-0833, 2021).", "The gradients are those of the magnetic state, whose order, uneven filling of the orbitals or slight distortion can give a site a gradient or an asymmetry that the structure's symmetry forbids. Where it makes a site's atoms differ, the largest is given. An NQR line leaves out the hyperfine field of that order, which would split it.", "Our tests had no ²H.", "The remaining notes are on the crystal's structure and ground state.", "r²SCAN can give a metal moments that are too large, or that the real one lacks, and can choose the wrong order."], "caution": "Some of these results are doubtful; see the notes after them.", "values": {"sites": {"Ti": {"Vzz_1e21_V_per_m2": 0.69, "asymmetry": 0.38, "Vzz_axis": "along b", "isotope": "49Ti", "quadrupole_coupling_size_MHz": 4.11, "highest_NQR_line_MHz": 0.868}, "Fe": {"Vzz_1e21_V_per_m2": 0.41, "asymmetry": 0.47}, "H": {"Vzz_1e21_V_per_m2": 0.94, "asymmetry": 0.14, "isotope": "2H", "quadrupole_coupling_size_MHz": 0.065, "highest_NQR_line_MHz": 0.051}}}, "structure": {"cell": {"a": 4.392, "b": 2.996, "c": 4.451}, "sites": [["Ti", "2e", 0.25, 0, 0.2534], ["Fe", "2f", 0.25, 0.5, 0.7084], ["H", "2b", 0, 0.5, 0]], "relaxed_in": "r²SCAN", "starting_structure": "a calculated one from the Materials Project"}, "ground_state": {"method": "r²SCAN", "program": "dft", "energy_above_hull_meV_per_atom": 124, "magnetic_order": "ferromagnetic"}, "notes_on_the_results": {"notes": ["At Fe and H, a coarser mesh of k-points may change the gradient by up to a quarter, or by 0.04 × 10²¹ V/m² where it is small."]}, "run_times": {"this_property": ["r²SCAN single point with electric field gradients, 2 runs (6 atoms, spin-polarised): 44 s (3,000 k-points) and 85 s (6,422 k-points) on 16 vCPUs (AMD EPYC)."]}}